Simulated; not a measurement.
{"formula": "RuO2", "space_group": "P4_2/mnm", "property": "dilute substitutional solute", "of": {"solute": "Ag"}, "method": {"name": "r²SCAN supercell, relaxed in a fixed cell and corrected for its strain", "program": "dft", "known_error": "In pure non-magnetic metals, plain r²SCAN missed 22 measured heats of solution by 0.13 eV on average and up to 0.5, 32 changes of volume by 0.6 Å³ and up to 3.8, with transition metals' the worst, and 18 bindings with a vacancy by 0.07 eV and up to 0.2, and all three heats at saturation were 0.3 to 0.7 eV too high; no compound was checked; no magnet was checked in this functional."}, "notes": ["One atom of Ag took the place of one of Ru or O in an antiferromagnetic supercell of 72 atoms that repeats every 9.3 Å, and the atoms were relaxed in the fixed cell. Each of two unlike sites was calculated.", "No site between the atoms was calculated. Each relaxation kept its starting symmetry, so a lower form with less would have been missed. Zero-point motion and the entropy of vibrations are left out.", "The remaining notes are on the crystal's structure and ground state.", "Without a U, r²SCAN can turn an insulating oxide or halide with moments into a metal.", "r²SCAN can give a metal moments that are too large, or that the real one lacks, and can choose the wrong order."], "caution": "The crystal's structure or ground state is in some doubt; see the notes after the results.", "structure": {"cell": {"a": 4.497, "c": 3.111}, "sites": [["Ru", "2a", 0, 0, 0], ["O", "4f", 0.3045, 0.3045, 0]], "relaxed_in": "r²SCAN", "starting_structure": "a measured one from the Crystallography Open Database"}, "values": {"replaces": "Ru", "heat_of_solution_from_its_element_eV": 1.72, "chemical_potential_of_the_replaced_atom_for_that_heat_from_its_element_eV": -1.38, "heat_of_solution_at_saturation_eV": 1.72, "change_of_volume_Å3_per_solute_atom": 6.1, "solute_moment_μB": 0.1}, "ground_state": {"method": "r²SCAN", "program": "dft", "energy_above_hull_meV_per_atom": 0, "magnetic_order": "antiferromagnetic"}, "notes_on_the_results": {"notes": ["Its heat of solution on Ru is 1.72 eV, counted from fcc Ag (space group Fm-3m). That is for the growth of the host that favours the solute most, with a chemical potential, counted from the element at 0 K, of −1.38 eV for Ru, in equilibrium with O₂ gas at 1000 K and 1 bar. It would be 4.32 eV on O, in the growth that favours each. None of the compounds of Ag that were calculated would form first in that growth, so the heat at saturation is the same. The higher that is, the less dissolves.", "Relaxing moves the nearest atoms: 6 O by 0.13 to 0.25 Å outwards. By the cell's stress and the host's bulk modulus, each atom of Ag would swell the crystal by 6.1 Å³, or 58% of a mean atom's volume. For the fixed cell's strain, 0.03 eV has been taken off its energy there. The Ag has a moment of 0.14 μB. A real solute's may fluctuate or be screened, which this calculation can't show, and its size and heat depend on it.", "The remaining notes are on the crystal's structure and ground state.", "The ground state leaves out spin–orbit coupling, which is strong on Ru, and can change or remove the moments, and with them the order and any gap."]}, "run_times": {"this_property": ["Choice of a supercell: 2 s on 16 vCPUs (AMD EPYC).", "r²SCAN single point, 8 runs (spin-polarised): from 39 s (6 atoms, 2,520 k-points) to 7.3 min (72 atoms, 210 k-points) on 16 vCPUs, summing to 16 min.", "r²SCAN single point (72 atoms, 210 k-points, spin-polarised): 6.2 min on 32 vCPUs (AMD EPYC).", "r²SCAN relaxation in a fixed cell, 4 runs (72 atoms, 3×3×3 k-mesh, spin-polarised): from 63 s (5 steps) to 6.7 min (14 steps) on 16 vCPUs (AMD EPYC), summing to 12 min.", "Together these used 11 vCPU-hours.", "Its runs, timed or not, include those on the perfect crystal, but not any shared ones behind its elements' energies and its competing phases."]}}